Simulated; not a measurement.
{"formula": "C20H26CoF8N4O10", "space_group": "P-1", "property": "magnetic ordering temperature, exchange couplings and magnons", "method": {"name": "r²SCAN+rVV10 fit to collinear orders' energies, with a classical Monte Carlo", "program": "The DFT code and UppASD 6.0.2", "known_error": "On insulators in our tests, it came within a quarter of the measured ordering temperature for 8 of 17, and was mostly too high."}, "notes": ["These values belong to the calculated collinear order, which may well not be the real one, and another order would have others.", "The couplings are from the energies of collinear orders, with the relaxed crystal held. 12 runs were made, in cells of up to 138 atoms. The k-meshes have 8 to 12 points.", "The model leaves out anisotropy, which can hold a collinear order against a small gain.", "The Curie–Weiss temperature is much rougher than an ordering temperature, and can have the wrong sign where couplings compete.", "A coupling's neighbours are the number of such pairs that an atom of its first site has, on average.", "With the same couplings, quantum spins S would have mean-field and Curie–Weiss temperatures (S + 1)/S times as large as these classical ones.", "The remaining notes are on the crystal's structure and ground state.", "Without a U, the gap in r²SCAN+rVV10 of a compound with moments on an open d shell can be several times too narrow.", "r²SCAN+rVV10 can choose the wrong magnetic order, or give one to a crystal that really has none."], "caution": "Some of these results are doubtful; see the notes after them.", "structure": {"cell": {"a": 8.881, "b": 9.209, "c": 9.534, "alpha": 68.44, "beta": 88.07, "gamma": 66.04}, "sites": [["N", "2i", 0.4098, 0.4463, 0.3224], ["N", "2i", 0.4574, 0.2902, 0.5635], ["H", "2i", 0.1915, 0.6638, 0.3215], ["H", "2i", 0.253, 0.4611, 0.6335], ["H", "2i", 0.267, 1.0259, 0.9658], ["H", "2i", 0.2651, 0.8861, 0.9051], ["H", "2i", 0.311, 0.5775, 0.0938], ["H", "2i", 0.3332, 0.8814, 0.2751], ["H", "2i", 0.3795, 0.7977, 0.5906], ["H", "2i", 0.3804, 0.0194, 0.7004], ["H", "2i", 0.4347, 0.1124, 0.167], ["H", "2i", 0.4239, 0.0605, 0.3633], ["H", "2i", 0.5037, 0.3887, 0.1384], ["H", "2i", 0.4985, 0.418, 0.8601], ["H", "2i", 0.4763, 0.1921, 0.7974], ["Co", "1a", 0, 0, 0], ["C", "2i", 0.0029, 0.9234, 0.5713], ["C", "2i", 0.0135, 0.4954, 0.9209], ["C", "2i", 0.0687, 0.9244, 0.719], ["C", "2i", 0.0786, 0.3092, 0.925], ["C", "2i", 0.2874, 0.5385, 0.3882], ["C", "2i", 0.3174, 0.4395, 0.5402], ["C", "2i", 0.4327, 0.5028, 0.1621], ["C", "2i", 0.4646, 0.8539, 0.2892], ["C", "2i", 0.488, 0.011, 0.2799], ["C", "2i", 0.4887, 0.7032, 0.5698], ["O", "2i", 0.0322, 0.743, 0.0733], ["O", "2i", 0.0401, 0.9938, 0.2177], ["O", "2i", 0.2226, 0.85, 0.7543], ["O", "2i", 0.2313, 0.2325, 0.9283], ["O", "2i", 0.2531, 0.9175, 0.9949], ["F", "2i", 0.1021, 0.7768, 0.5512], ["F", "2i", 0.1344, 0.4009, 0.1718], ["F", "2i", 0.1225, 0.5639, 0.8633], ["F", "2i", 0.1528, 0.0699, 0.4236]], "relaxed_in": "r²SCAN+rVV10", "starting_structure": "a measured one from the Crystallography Open Database"}, "values": {"curie_temperature_K": null, "mean_field_temperature_K": null, "curie_weiss_temperature_K": -0.49, "model_keeps_the_order": false, "magnon_bandwidth_meV": null, "mean_spins_with_what_they_induce_μB": {"Co": 3.0}, "chief_couplings": [{"pair": "Co–Co", "distance_Å": 8.88, "neighbours": 2, "J_meV": 0.0}, {"pair": "Co–Co", "distance_Å": 9.21, "neighbours": 2, "J_meV": -0.06}, {"pair": "Co–Co", "distance_Å": 9.53, "neighbours": 2, "J_meV": -0.01}]}, "ground_state": {"method": "r²SCAN+rVV10", "program": "dft", "energy_above_hull_meV_per_atom": 250, "magnetic_order": "ferromagnetic", "kind_of_order_is_decided_in_this_method": false}, "notes_on_the_results": {"notes": ["They are fitted to E = −Σ J e·e over pairs of unit vectors, so a positive J favours parallel spins. There are 3 couplings, out to 9.5 Å, which take in those of longer bonds. The fit misses the energies by 0.00 meV per spin, where those energies span 0.13 meV per spin. One of the orders lies 0.13 meV per spin below the calculated order.", "All of one atom's couplings add up to: Co −0.13 meV.", "Cooled in UppASD, the model ends in another collinear order, 0.13 meV per spin below this order. In that state the Co–Co pairs at 9.21 Å that are parallel in this order have a mean cosine of −1.00, and the Co–Co pairs at 9.53 Å that are parallel in this order have a mean cosine of −1.00.", "In a classical Monte Carlo (UppASD) the cooled state orders at 0.16 K, against 0.50 K in mean field. Since that state isn't the collinear order that was calculated, neither of its temperatures is given as a value. In one direction its order has next to no stiffness, since its layers or chains are hardly coupled or since couplings cancel, and a lone layer or chain of such spins never quite orders. So the Monte Carlo's figure is only an estimate: the temperature at which the order spreads across the finite sample that was simulated, or across one of its layers. Whether and where the real crystal orders would depend on its anisotropy and on quantum fluctuations, which are left out.", "The remaining notes are on the crystal's structure and ground state.", "The magnetic order is undecided, since the lowest states are too close to rank with confidence. The spins lie 8.9 Å or more apart and hardly couple, so they would be paramagnetic at all but the lowest temperatures."]}, "run_times": {"this_property": ["r²SCAN+rVV10 single point, 12 runs (138 atoms, spin-polarised): from 38 s to 58 s (both of those: 12 k-points) on 16 vCPUs (AMD EPYC), summing to 9.2 min.", "UppASD, classical Heisenberg Monte Carlo temperature scan with the model's ground state (1 spin and 3 couplings per cell, supercells of some thousands of spins): 37 s on 16 vCPUs (AMD EPYC).", "Together these used 2.6 vCPU-hours."]}}